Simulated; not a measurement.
{"formula": "MoAs2", "space_group": "C2/m", "property": "relaxed structure and formation energy", "method": {"name": "r²SCAN", "program": "dft", "known_error": "On compounds other than oxides and halides in our tests, it missed measured formation enthalpies by 0.06 eV per atom and volumes by 1.6% on average. Its competing phases and elements may have used any of our builds. Put on one zero, their energies agreed within 0.13 meV per atom in nine of ten, but about one magnetic run in fifty ended in another state."}, "notes": ["The hull is built from a list of measured and predicted phases of these elements, in the same method. Most of those were relaxed by a learned potential and then loosely by DFT, which in a few left the potential's cell as it was.", "In our tests the cohesive energies of 22 transition metals missed by 0.4 eV per atom on average, and a compound carries its elements' errors in proportion.", "The states at the Fermi level are averaged over about 0.1 eV.", "A label such as As1 counts that element's sites, in the structure's order.", "The formation energy is relative to bcc Mo and black As (not its usual form)."], "caution": "Some of these results are doubtful; see the notes after them.", "structure": {"cell": {"a": 9.066, "b": 3.328, "c": 7.74, "beta": 119.33}, "sites": [["Mo", "4i", 0.1543, 0, 0.2022], ["As", "4i", 0.1457, 0, 0.5316], ["As", "4i", 0.4031, 0, 0.1049]], "relaxed_in": "r²SCAN", "before_relaxation": {"source": "a measured one from the Crystallography Open Database", "space_group": "C2", "cell": {"a": 9.067, "b": 3.3, "c": 7.718, "beta": 119.35}, "sites": [["Mo", "4c", 0.1548, 0, 0.2018], ["As", "4c", 0.0977, 0.4956, 0.8933], ["As", "4c", 0.144, 0.0225, 0.5312]]}}, "values": {"formation_energy_eV_per_atom": -0.267, "energy_above_hull_meV_per_atom": 0, "cohesive_energy_eV_per_atom": 4.06, "band_gap_eV": 0.0, "states_at_fermi_level_per_eV_per_atom": 0.32, "unenhanced_sommerfeld_coefficient_mJ_per_K2_per_mol_of_atoms": 0.74, "density_g_per_cm3": 8.02, "volume_Å3_per_atom": 16.96, "magnetic_order": "none", "dimensions_of_bonding": 3, "is_polar": false, "nearest_neighbours_Å": {"As–As": 2.44, "Mo–As": 2.58}, "neighbours": {"Mo": "8 As at 2.58 to 2.73 Å and 3 Mo (1 at 3.01 and 2 at 3.33 Å)", "As1": "3 As (1 at 2.44 and 2 at 2.74 Å) and 3 Mo (2 at 2.58 and 1 at 2.59 Å)", "As2": "5 Mo (2 at 2.62, 1 at 2.71 and 2 at 2.73 Å) and 3 As (1 at 2.92 and 2 at 2.95 Å)"}, "lowest_mixture_of_other_formulas": [{"formula": "Mo2As3", "space_group": "C2/m", "share_of_atoms": 0.833, "formation_energy_eV_per_atom": -0.299, "structure_is_from": "the Materials Project"}, {"formula": "As", "share_of_atoms": 0.167}], "energy_above_that_mixture_meV_per_atom": -18}, "measured": ["Measured at an unlisted temperature, in space group C2: a = 9.067 Å, b = 3.300 Å, c = 7.718 Å and β = 119.35° (Nature (London) 206, 502, 1965; COD 1528382). The relaxed volume is 1.1% larger. The relaxed crystal is more symmetric than the measured one: its cell's shape differs by strains of up to 0.5%, and its atoms are displaced by up to 0.06 Å.", "Measured: band gap 0 eV (a metal, no gap).", "Measured on MoAs2 (C2): volume 16.77 Å³/atom (diffraction)."], "notes_on_the_results": {"notes": ["DFT reaches this structure both by itself and after a learned potential has taken the relaxation's first steps. No distortion of lower symmetry was looked for, except any that an order of spins or orbitals brings, so the crystal may be unstable against one.", "The crystal's relaxation began in space group C2 with 6 atoms in the primitive cell, and ended within 0.03 Å of the higher symmetry of space group C2/m.", "Through its 8 As, Mo shares faces with 3 Mo, edges with 6 Mo, and corners with 4 Mo.", "Learned potentials relaxed some other structures of this formula and put them higher, and DFT didn't calculate them, so one may still be lower. The nearest is in space group Cmc2_1, and is estimated to lie about 25 meV per atom higher.", "The relaxed crystal is itself among the listed phases, one from the Materials Project, and the Materials Project or the COD lists a sample in its space group.", "No lower state came from starting with parallel spins."]}, "run_times": {"relaxation_and_ground_state": ["r²SCAN single point, 6 runs (6 atoms): from 10 s (384 k-points, light settings) to 24 s (900 k-points) on 4 vCPUs (AMD EPYC), summing to 96 s.", "r²SCAN relaxation (6 atoms, 400 k-points, 8 steps): 15 s on 16 vCPUs (AMD EPYC).", "r²SCAN relaxation (6 atoms, 160 k-points, 5 steps): 20 s on 4 vCPUs (AMD EPYC).", "r²SCAN single point with band energies (6 atoms, 480 k-points, bands at 590 k-points): 10 s on 16 vCPUs (AMD EPYC).", "Together these used 14 vCPU-minutes."]}}